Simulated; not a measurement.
{"formula": "Zr5Si3N", "space_group": "P6_3/mcm", "property": "electric field gradients and quadrupole couplings", "method": {"name": "r²SCAN", "program": "dft", "known_error": "In our tests on 74 crystals, 83 quadrupole couplings of various elements lay typically 10% from the measured ones, and within 25% four times in five, though small ones can be far off."}, "notes": ["The gradients are for atoms at rest. Vzz is the tensor's principal value of largest size. A coupling is the size of eQVzz/h, for the isotope's tabulated quadrupole moment Q (Stone, IAEA, INDC(NDS)-0833, 2021). A site's number counts its element's sites in the structure's order."], "caution": "Some of these results are doubtful; see the notes after them.", "structure": {"cell": {"a": 7.92, "c": 5.613}, "sites": [["Zr", "4d", "1/3", "2/3", 0], ["Zr", "6g", 0.2335, 0, 0.25], ["Si", "6g", 0.5945, 0, 0.25], ["N", "2b", 0, 0, 0]], "relaxed_in": "r²SCAN", "starting_structure": "a calculated one from the Materials Project"}, "values": {"sites": {"Zr1": {"Vzz_1e21_V_per_m2": 1.14, "asymmetry": 0.0, "isotope": "91Zr", "quadrupole_coupling_size_MHz": 4.85, "highest_NQR_line_MHz": 1.45}, "Zr2": {"Vzz_1e21_V_per_m2": 3.91, "asymmetry": 0.16, "isotope": "91Zr", "quadrupole_coupling_size_MHz": 16.7, "highest_NQR_line_MHz": 4.97}, "Si": {"Vzz_1e21_V_per_m2": 3.86, "asymmetry": 0.81}, "N": {"Vzz_1e21_V_per_m2": -1.29, "asymmetry": 0.0, "Vzz_axis": "along c", "isotope": "14N", "quadrupole_coupling_size_MHz": 0.637, "highest_NQR_line_MHz": 0.477}}}, "ground_state": {"method": "r²SCAN", "program": "dft", "energy_above_hull_meV_per_atom": 0, "magnetic_order": "none"}, "notes_on_the_results": {"notes": ["By Löwdin's projections, N's p orbital along the axis of Vzz holds 1.41 electrons, and the two across it 1.39 each on average. These counts move charge from anions to cations, so they compare only between sites with like neighbours, and to about 0.03 electron. In our tests an imbalance of under 0.2 electron followed the gradient poorly.", "At Zr1, Zr2 and Si, a coarser mesh of k-points may change the gradient by up to a quarter, or by 0.04 × 10²¹ V/m² where it is small.", "Where the asymmetry is near 1, Vzz's sign and axis say little."]}, "run_times": {"this_property": ["r²SCAN single point with electric field gradients, 2 runs (18 atoms): 8 s (441 k-points) and 13 s (768 k-points) on 16 vCPUs (AMD EPYC).", "r²SCAN single point (18 atoms, 441 k-points): 10 s on 16 vCPUs (AMD EPYC).", "Together these used 8.3 vCPU-minutes."]}}